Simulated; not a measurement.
{"formula": "YFe2Si2", "space_group": "I4/mmm", "property": "shifts of the vibrations at Γ with pressure", "method": {"name": "harmonic modes at Γ, from force constants by displacements in r²SCAN, in cells with 2% less and more volume, with the shape and atoms relaxed, in the same magnetic order", "program": "The DFT code, with our own scripts for the modes and their slopes", "known_error": "In our only test on a metal, Sb, the slope was nearly twice the measured one, while in 14 insulators without moments, half of 62 measured slopes, all under 10 cm⁻¹ per GPa, were met within 0.4."}, "notes": ["A Grüneisen parameter is −d ln ν/d ln V, and a slope is that times the frequency over the bulk modulus, both at zero pressure and 0 K.", "In our tests, two codes' Grüneisen parameters differed by up to 0.15 for lines above 170 cm⁻¹, and mostly by up to 0.4 for those from 90 to 150, and none under 90 was compared. For a line near 90 cm⁻¹ that pressure softens fast, they were −5.9 and −4.4.", "In our tests on 20 non-magnetic metals in r²SCAN, 1.5 times the k-points along each axis changed the highest line's Grüneisen parameter by 3% or less in 18, and by 10 and 14% in the other two.", "The k-points can move a metal's low modes far: in our tests a denser mesh raised one by half in one metal, and made a large imaginary one real in another.", "The remaining notes are on the crystal's structure and ground state.", "r²SCAN can give a metal moments that are too large, or that the real one lacks, and can choose the wrong order."], "caution": "Some of these results are doubtful; see the notes after them.", "values": {"highest_mode_slope_cm-1_per_GPa": 5.6, "highest_mode_gruneisen_parameter": 1.73, "least_gruneisen_parameter_of_modes_from_50_cm-1": 1.23, "modes": [{"frequency_cm-1": 158, "symmetry": "Eg", "allowed_in": "Raman", "gruneisen_parameter": 1.8, "slope_cm-1_per_GPa": 2.3, "kinetic_energy_and_motion": "Fe 79%, Si 21%"}, {"frequency_cm-1": 165, "symmetry": "A2u", "allowed_in": "infrared", "gruneisen_parameter": 2.3, "slope_cm-1_per_GPa": 3.0, "kinetic_energy_and_motion": "Y 65%, Fe 25%"}, {"frequency_cm-1": 175, "symmetry": "Eu", "allowed_in": "infrared", "gruneisen_parameter": 1.82, "slope_cm-1_per_GPa": 2.5, "kinetic_energy_and_motion": "Y 61%, Fe 38%"}, {"frequency_cm-1": 239, "symmetry": "B1g", "allowed_in": "Raman", "gruneisen_parameter": 1.23, "slope_cm-1_per_GPa": 2.3, "kinetic_energy_and_motion": "Fe 100%"}, {"frequency_cm-1": 341, "symmetry": "Eu", "allowed_in": "infrared", "gruneisen_parameter": 1.63, "slope_cm-1_per_GPa": 4.4, "kinetic_energy_and_motion": "Si 77%, Fe 19%; stretches Fe–Si"}, {"frequency_cm-1": 348, "symmetry": "A2u", "allowed_in": "infrared", "gruneisen_parameter": 1.47, "slope_cm-1_per_GPa": 4.0, "kinetic_energy_and_motion": "Si 68%, Fe 32%; stretches Fe–Si"}, {"frequency_cm-1": 358, "symmetry": "Eg", "allowed_in": "Raman", "gruneisen_parameter": 1.35, "slope_cm-1_per_GPa": 3.8, "kinetic_energy_and_motion": "Si 79%, Fe 21%; stretches Fe–Si"}, {"frequency_cm-1": 413, "symmetry": "A1g", "allowed_in": "Raman", "gruneisen_parameter": 1.73, "slope_cm-1_per_GPa": 5.6, "kinetic_energy_and_motion": "Si 100%; stretches Si–Si and Fe–Si"}], "bulk_modulus_GPa": 127, "percent_change_of_axes_for_1_percent_of_volume": {"a": 0.35, "c": 0.31}}, "structure": {"cell": {"a": 3.863, "c": 10.454}, "sites": [["Y", "2a", 0, 0, 0], ["Fe", "4d", 0, 0.5, 0.25], ["Si", "4e", 0, 0, 0.3857]], "relaxed_in": "r²SCAN", "starting_structure": "a calculated one from the Materials Project"}, "ground_state": {"method": "r²SCAN", "program": "dft", "energy_above_hull_meV_per_atom": 0, "magnetic_order": "ferromagnetic"}, "notes_on_the_results": {"notes": ["If it's really a metal, free electrons largely hide the infrared lines.", "A separate calculation of its harmonic spectrum, by frozen waves, found no imaginary mode at its own wavevectors.", "The remaining notes are on the crystal's structure and ground state.", "Learned potentials relaxed some other structures of this formula and put them higher, and DFT didn't calculate them, so one may still be lower."]}, "run_times": {"this_property": ["r²SCAN relaxation in a fixed cell, 5 runs (5 atoms, 1,125 k-points, spin-polarised): from 5 s to 10 s (both of those: 1 step) on 16 vCPUs, summing to 43 s.", "r²SCAN finite-difference Γ-point phonons with their ground state, 3 runs (5 atoms, 1,125 k-points, spin-polarised): 1.9 to 2.0 min each on 16 vCPUs (AMD EPYC), summing to 5.9 min.", "Together these used 1.8 vCPU-hours."]}}